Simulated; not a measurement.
{"formula": "PaVCo2H6", "space_group": "R-3m", "property": "magnetic ground state among collinear orders", "method": {"name": "r²SCAN", "program": "dft", "known_error": "On metals of V to Ni other than oxides and halides in our tests, it told rightly whether a magnet has a net moment or is an antiferromagnet in 82 of 96, made strong magnets' net moments 14% too large on average, and gave moments to 13 of 22 that have no magnetic order. Its competing phases and elements may have used any of our builds. Put on one zero, their energies agreed within 0.13 meV per atom in nine of ten, but about one magnetic run in fifty ended in another state."}, "notes": ["The moments are spins alone, and a site's is that within a sphere whose radius is about 0.4 of its atom's shortest bond.", "The values with spin–orbit coupling rest on a further run, with no atom moved and the spins started along c. All the others leave it out.", "The polarisation is averaged over about 0.1 eV.", "Moments that are too large can reverse the polarisation's sign, as they do in iron.", "Few compounds of Pa have been made, so a missing competing phase is likelier than usual.", "In our tests r²SCAN made most magnetic metals' net moments too large, a few by over half. A weak moment can be several times too large, and even a large one may not be real."], "caution": "Some of these results are doubtful; see the notes after them.", "structure": {"cell": {"a": 4.318, "c": 14.578}, "sites": [["Pa", "3a", 0, 0, 0], ["V", "3b", 0, 0, 0.5], ["Co", "6c", 0, 0, 0.2038], ["H", "18h", 0.1553, 0.8447, 0.4001]], "relaxed_in": "r²SCAN", "starting_structure": "a calculated one from the Alexandria database"}, "values": {"magnetic_order": "ferromagnetic", "kind_of_order_is_decided_in_this_method": true, "net_moment_μB_per_formula_unit": 3.99, "magnetisation_T": 0.59, "site_moments_μB": {"Pa": 0.24, "V": 0.84, "Co": 1.19}, "spin_polarisation_at_fermi_level_percent": 70, "with_spin_orbit": {"sizes_of_spin_moments_μB": {"Pa": 0.21, "V": 0.85, "Co": 1.18}, "net_spin_moment_μB_per_formula_unit": 3.94}, "without_it_on_the_same_k_points": {"sizes_of_spin_moments_μB": {"Pa": 0.24, "V": 0.84, "Co": 1.19}, "net_spin_moment_μB_per_formula_unit": 3.98}, "list_of_orders": [{"order": "parallel spins", "energy_meV_per_magnetic_atom": 0}, {"order": "spins opposed in none of the Co–V pairs at 2.55 Å, none of the Co–Co pairs at 2.72 Å and all of the Co–V pairs at 4.32 Å", "energy_meV_per_magnetic_atom": 13.4}, {"order": "spins opposed in 1/3 of the Co–V pairs at 2.55 Å, 2/3 of the Co–Co pairs at 2.72 Å and none of the Co–V pairs at 4.32 Å", "energy_meV_per_magnetic_atom": 43}]}, "ground_state": {"method": "r²SCAN", "program": "dft", "energy_above_hull_meV_per_atom": 0}, "notes_on_the_results": {"notes": ["By their coarse meshes of k-points, the list's energies can be several meV off.", "This is the lowest state found from 12 collinear starts. The list's distances and energies, per V or Co atom, are from rougher runs with fewer k-points, on the structure relaxed from parallel spins. With the two compared states relaxed and with the full k-points, the best other state lies 12.8 meV per V or Co atom higher. The list leaves out further states, from +52 up.", "The minority spin has a gap of 0.49 eV, with the Fermi level within 0.05 eV of its upper edge. DFT can miss strong correlation in the 5f bands of protactinium, so the real states at the Fermi level may be quite different."]}}